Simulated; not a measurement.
{"formula": "HfTi2Ni2", "space_group": "P4/mbm", "property": "orbital make-up of the electronic states", "method": {"name": "r²SCAN, with Löwdin's projections of the states", "program": "our DFT code", "known_error": "In our tests on 61 crystals, our DFT code and VASP agreed within 0.05 eV on a centre and 1 point on a share nine times in ten, but another choice of orbitals often changes a share by 10 to 60% of itself, and typically moves a centre by 0.1 eV, or by 0.3 for an early metal's d and 0.7 for a metal's p."}, "notes": ["Our DFT code projects the states on free atoms' orbitals, made orthogonal by Löwdin's method, and our own script averages over energy, so counts and shares are approximate.", "A shell's centre is the mean energy of the middle 80% of its filled states, over all its element's atoms, and its marks are the means around their 10% and 90% points. Its count includes its share of the bonds, so a formally empty shell has one too.", "Energies are from the Fermi level, and states are counted down to −12 eV, or −17 for Hf 5d and Ti 3d. A shell may have gaps between its marks, so its centre is a mean and needn't be a level. Weight in a distant band can pull a mark far out, and the centre too.", "Densities of states are of both spins, and are converged to about 5%, except beside narrow peaks and in dips. Those at the Fermi level are averaged over about 0.1 eV, so beside a steep edge they take in its tail.", "The rest of the states lies in shells that aren't named, such as most elements' outer s, or in no orbital, as between the atoms. Most metals' empty p shells aren't projected on, so their neighbours' counts and shares take in part of that weight.", "These states are calculated without spin–orbit coupling, which would split Hf 5d."], "values": {"filled_shells": {"Hf 5d": {"electrons_per_atom": 3.2, "centre_eV": -1.88, "lower_mark_eV": -3.9, "upper_mark_eV": -0.2}, "Ti 3d": {"electrons_per_atom": 2.9, "centre_eV": -1.85, "lower_mark_eV": -3.8, "upper_mark_eV": -0.3}, "Ni 3d": {"electrons_per_atom": 8.8, "centre_eV": -2.43, "lower_mark_eV": -3.4, "upper_mark_eV": -1.3}}, "states_at_the_fermi_level_per_eV_per_atom": 0.94, "mean_states_per_eV_per_atom_in_ranges_from_the_fermi_level": {"−1.5 to 0 eV": 0.95, "−0.3 to 0 eV": 1.12, "0 to 0.3 eV": 0.72, "0 to 1.5 eV": 1.22}, "shares_at_the_fermi_level_percent": {"Ti 3d": 41, "Hf 5d": 22, "Ni 3d": 18, "the rest": 19}, "states_at_the_fermi_level_per_eV_per_atom_of_its_element": {"Hf 5d": 1.03, "Ti 3d": 0.97, "Ni 3d": 0.42}}, "structure": {"cell": {"a": 7.059, "c": 3.04}, "sites": [["Hf", "2a", 0, 0, 0], ["Ti", "4h", 0.1637, 0.6637, 0.5], ["Ni", "4g", 0.374, 0.874, 0]], "relaxed_in": "r²SCAN", "starting_structure": "a calculated one from the Alexandria database"}, "ground_state": {"method": "r²SCAN", "program": "our DFT code", "energy_above_hull_meV_per_atom": 88, "magnetic_order": "none"}, "notes_on_the_results": {"notes": ["Within 1.5 eV of the Fermi level the density of states, per eV and atom and averaged over about 0.1 eV, is highest (1.79) at +0.80 eV. It stays above half of that from +0.33 to +1.43 eV. Within 1.5 eV of the Fermi level it is lowest (0.56) at −1.05 eV."]}, "run_times": {"this_property": ["Our DFT code, r²SCAN single point with density of states (10 atoms, 300 k-points, 2,200-point k-mesh for the density of states): 50 s on 16 vCPUs (Intel Xeon)."]}}